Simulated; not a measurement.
{"formula": "CsRbFeCl4", "space_group": "P-1", "property": "magnetic ground state among collinear orders", "method": {"name": "r²SCAN+U+rVV10 (U = 2.5 eV on Fe)", "program": "dft", "known_error": "On oxides and halides with a U in our tests, it told rightly whether a magnet has a net moment or is an antiferromagnet in 158 of 184, missed measured ordered moments by 0.3 μB on average, and gave an order to 10 of 11 that really have none. Its competing phases and elements may have used any of our builds. Put on one zero, their energies agreed within 0.13 meV per atom in nine of ten, but about one magnetic run in fifty ended in another state."}, "notes": ["The moments are spins alone, and a site's is that within a sphere whose radius is about 0.4 of its atom's shortest bond.", "A label such as Cl4 counts that element's sites, in the structure's order.", "In our tests on five chlorides and bromides, the gap in r²SCAN with a U was up to 1.5 eV too narrow.", "With a U, an order of the d orbitals can distort a crystal far more than it really does."], "caution": "Some of these results are doubtful; see the notes after them.", "structure": {"cell": {"a": 6.533, "b": 7.194, "c": 9.599, "alpha": 90.45, "beta": 106.15, "gamma": 90.38}, "sites": [["Cs", "2i", 0.2447, 0.2509, 0.1009], ["Rb", "2i", 0.1702, 0.7551, 0.4749], ["Fe", "2i", 0.3927, 0.2546, 0.7242], ["Cl", "2i", 0.2214, 0.512, 0.7756], ["Cl", "2i", 0.2301, 0.9913, 0.7806], ["Cl", "2i", 0.2523, 0.7538, 0.1558], ["Cl", "2i", 0.3139, 0.2526, 0.4701]], "relaxed_in": "r²SCAN+U+rVV10 (U = 2.5 eV on Fe)", "starting_structure": "a calculated one from the Alexandria database"}, "values": {"magnetic_order": "antiferromagnetic", "kind_of_order_is_decided_in_this_method": true, "net_moment_μB_per_formula_unit": 0.0, "site_moments_μB": {"Fe": [3.47, -3.47], "Cl4": [0.04, -0.04], "Cl3": [0.04, -0.04], "Cl2": [0.04, -0.04], "Cl1": [0.05, -0.05]}, "list_of_orders": [{"order": "the ground state's order (spins opposed in all of the Fe–Fe pairs at 6.04 Å, none at 6.09 Å, none at 6.16 Å and none at 6.53 Å)", "energy_meV_per_magnetic_atom": -0.6}, {"order": "spins opposed in none of the Fe–Fe pairs at 6.04 Å, all at 6.09 Å, none at 6.16 Å and all at 6.53 Å", "energy_meV_per_magnetic_atom": -0.6}, {"order": "spins opposed in all of the Fe–Fe pairs at 6.04 Å, none at 6.09 Å, all at 6.16 Å and none at 6.53 Å", "energy_meV_per_magnetic_atom": -0.6}, {"order": "spins opposed in none of the Fe–Fe pairs at 6.04 Å, all at 6.09 Å, all at 6.16 Å and all at 6.53 Å", "energy_meV_per_magnetic_atom": -0.6}, {"order": "parallel spins", "energy_meV_per_magnetic_atom": 0}]}, "ground_state": {"method": "r²SCAN+U+rVV10", "program": "dft", "energy_above_hull_meV_per_atom": 31}, "notes_on_the_results": {"notes": ["By their coarse meshes of k-points, the list's energies can be several meV off.", "The lowest orders that were compared lie within 1 meV per magnetic atom of each other, so in this method the crystal would order only below about 10 K, if at all, unless other pairs of spins couple more strongly.", "The crystal's relaxation began in space group P2_1/m with 14 atoms in the primitive cell, and didn't keep that symmetry.", "Spins are opposed in all of the Fe–Fe pairs at 6.04 Å and in none at 6.09 Å. The spins form alternating (0 1 −1) layers, 5.7 Å apart. With its spins parallel, the net moment is 4.00 μB per formula unit, which counts the spin outside the spheres too.", "This is the lowest state found from 22 collinear starts. The list's distances and energies, per Fe, are from rougher runs with fewer k-points, on the structure relaxed from parallel spins. With the full k-points, and relaxed only where that promised a gain, this state lies 0.6 meV per Fe below parallel spins. Relaxing this order promised next to no gain, so its structure is the one to which the parallel start relaxed. The list leaves out further states, from −0.5 up.", "The electrons with a U may settle in several states, and this is the lowest that a search found in this cell. The orbitals with a U have less symmetry than the starting structure, and the atoms were free to follow. A run that starts from free atoms' orbitals, with high parallel spins, ends instead in another insulating state. That lies 3 meV per atom above the lowest state that a search of the orbitals finds, with both on a starting guess that a learned potential had relaxed and DFT hadn't."]}}